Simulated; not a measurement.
{"material": "amorphous SiO₂/largely crystalline HfO₂ with an oxide layer of 75% Ba and 25% V", "family": "dipole layers between amorphous silica and largely crystalline hafnia", "design": {"dopant": "V", "codopant": "Ba", "share": 75}, "added_cations_1e14_per_cm2": {"Ba": 5.44, "V": 1.81}, "method": "Learned potentials made this structure. NEP89 quenched the two films, and PET-MAD relaxed them, and then, with every mass set to 25 u, melted the middle of the stack at 5000 K, held it at 3200 K for 4.5 ps, cooled it to 1400 K in 9 ps and then to 100 K, and relaxed it. r²SCAN at 500 eV (PAW, Γ point, dipole correction) then relaxed it for up to 12 steps, towards 0.12 eV/Å. Atoms tagged 0 stayed where the potentials put them, and those tagged 2 moved as one body. The undoped stacks' and crystalline oxides' values were calculated beforehand in the DFT code, with the same PAW files. A threshold shift is the vacuum step of a blank, which is the same stack with a layer of HfO₂, less this stack's.", "check_against_measurements": "This method missed its check: for six elements, differences between mean shifts were 0.32 V off, where 0.25 was allowed and predicting no change gives 0.44. That supports a large change's direction, and not its size. The other quantities are unchecked. No measured shift was compared for Ba. No measured shift was compared for V.", "limits": "There is no silicon channel, gate metal or fixed charge, and the layer was put at the interface by hand. The potentials have no explicit long-range electrostatics. PET-MAD's energies favour large dipoles more than r²SCAN's do, so it probably exaggerates differences between layers. The slab's free faces can set its gap. The melt's height is fixed by an assumed volume for each oxide, which the added thickness mostly repeats.", "note": "This is one small glass. Its step scatters from glass to glass by 0.6 to 1.2 V, depending on the layer, so only the mean of many is a prediction. A state's shares are as the DFT code divides it among the atoms, and another division would give other shares.", "zero_of_the_shifts": "The blank only adds HfO₂ to HfO₂, which should shift nothing, yet its vacuum step lies 0.26 ± 0.05 V from that of the stack with no layer, for an unknown cause. So the zero of these shifts is unsure by about that much, and those from the blank were mostly more negative than the measured ones.", "threshold_shift_of_all_cells_V": {"mean": -1.229, "standard_error": 0.091, "cells": 128, "mean_from_the_stack_with_no_layer": -0.965}, "r2SCAN": {"vacuum_step_hafnia_less_silica_eV": -0.066, "slab_gap_eV": 2.457, "highest_filled_state_shares": {"Si": 0.01, "O": 0.93, "Hf": 0.05, "Ba": 0.01, "V": 0.0}, "lowest_empty_state_shares": {"Si": 0.0, "O": 0.28, "Hf": 0.03, "Ba": 0.01, "V": 0.68}, "threshold_shift_V": -2.076, "largest_force_left_eV_per_angstrom": 0.093, "dopants": {"Ba": {"effective_coordination_number": 5.37, "oxygen_bond_angstrom": 2.668, "share_of_its_oxygens_on_Si": 0.71, "share_of_its_oxygens_on_Hf": 0.38}, "V": {"effective_coordination_number": 3.76, "oxygen_bond_angstrom": 1.704, "share_of_its_oxygens_on_Si": 0.12, "share_of_its_oxygens_on_Hf": 0.5}}, "Si_O_Si_bridges": 41, "oxygens_on_one_Si": 14, "O_O_bonds": 0}, "structure_from_the_learned_potentials": {"cell_angstrom": [10.5, 10.5, 30.0], "elements": "Si Si O O O Si O Si Si O O Si O O Si O O O O O O Si O O Si Si Si Si O O O Si O O O O Si O Si O O O O O Si O O O Si O O Si O Si O O Si O O O Si O Si O O O O O Si O Si O Hf O Hf O O O O O O O O O Hf Hf Hf Hf O O O O O O O Hf Hf Hf O O O O O Hf Hf O O O O Hf O Hf O O O Hf O Hf Hf O Hf O O Hf O O O O Hf Hf Hf O Hf O O O O O Hf O Hf O O O Ba V Ba O O Ba O O Ba O O O Ba Ba V O O O O", "tags": "1101001110111000010010110100001001100010000000110111110001011111001110111111111111212121212221121122212222212222121221221212122121211121211112221111111111111111111", "positions_angstrom": [[9.056, 5.98, 11.34], [5.709, 7.516, 9.711], [6.332, 1.3, 5.319], [0.757, 4.322, 14.483], [5.314, 8.679, 8.527], [4.929, 1.329, 6.173], [4.934, 10.214, 12.785], [7.856, 3.488, 10.66], [5.254, 10.303, 14.421], [9.841, 3.925, 7.046], [7.778, 4.979, 11.385], [0.927, 9.762, 11.74], [2.074, 5.082, 9.822], [1.359, 10.039, 5.566], [8.41, 9.022, 7.513], [3.289, 8.158, 5.746], [5.456, 6.79, 6.543], [10.051, 5.365, 10.175], [3.045, 9.826, 7.759], [9.927, 9.384, 7.084], [4.404, 6.436, 10.13], [8.284, 3.799, 7.508], [3.349, 1.624, 12.02], [1.05, 4.055, 11.833], [10.483, 0.13, 6.211], [1.158, 7.855, 14.042], [7.74, 1.018, 6.094], [6.879, 6.454, 7.237], [4.402, 2.863, 6.253], [0.426, 1.409, 7.081], [0.169, 9.154, 10.423], [3.821, 6.833, 6.525], [3.861, 0.31, 5.483], [5.408, 5.485, 16.867], [4.043, 5.158, 14.609], [8.003, 7.577, 6.908], [0.567, 2.962, 7.473], [3.082, 6.84, 8.004], [0.72, 4.236, 10.228], [7.867, 2.301, 7.08], [8.279, 9.181, 9.106], [9.19, 0.723, 5.34], [6.716, 6.516, 8.856], [3.444, 5.372, 5.899], [4.472, 10.071, 8.532], [1.948, 3.514, 6.898], [9.123, 2.545, 11.13], [4.306, 0.091, 10.083], [2.856, 9.693, 6.129], [0.448, 0.801, 11.912], [6.542, 2.751, 11.105], [3.326, 5.779, 9.149], [6.05, 8.084, 11.109], [9.339, 1.182, 12.068], [8.104, 3.951, 9.1], [0.556, 2.949, 9.091], [3.469, 4.04, 6.848], [6.545, 0.566, 14.997], [7.447, 10.14, 6.875], [0.388, 8.908, 13.018], [3.92, 5.468, 16.175], [2.543, 9.57, 11.655], [0.682, 5.099, 13.119], [9.704, 5.721, 12.798], [3.98, 4.497, 8.354], [5.157, 0.792, 7.707], [1.603, 6.498, 13.131], [8.583, 10.306, 11.458], [3.788, 0.139, 11.702], [7.414, 4.981, 6.812], [9.028, 9.038, 10.538], [8.761, 7.54, 11.12], [7.594, 6.386, 20.62], [10.065, 10.254, 17.471], [7.561, 1.74, 20.26], [3.709, 4.765, 19.884], [0.968, 10.168, 19.87], [0.56, 7.692, 18.956], [9.141, 0.392, 20.335], [2.912, 4.393, 16.97], [6.041, 5.317, 20.934], [5.264, 8.717, 14.858], [2.405, 9.563, 24.672], [5.996, 7.95, 21.0], [2.403, 2.878, 23.147], [3.672, 8.887, 16.147], [5.902, 8.127, 23.152], [9.588, 9.22, 19.358], [4.153, 6.724, 22.666], [5.903, 2.626, 21.049], [9.404, 9.559, 24.677], [7.653, 9.246, 22.86], [2.402, 1.502, 24.619], [9.344, 7.936, 20.961], [5.104, 9.836, 17.506], [4.155, 0.213, 24.244], [5.512, 1.435, 17.189], [2.599, 3.646, 18.824], [2.404, 6.753, 24.622], [0.653, 9.246, 22.856], [0.656, 6.725, 22.665], [7.808, 9.214, 18.575], [0.653, 3.996, 22.854], [5.903, 2.879, 23.147], [7.654, 0.212, 24.245], [2.401, 4.311, 24.673], [7.652, 6.726, 22.666], [2.288, 9.744, 17.496], [4.152, 1.475, 22.663], [7.654, 5.462, 24.245], [0.656, 1.474, 22.661], [9.404, 2.878, 23.146], [9.238, 5.377, 20.417], [5.905, 4.307, 24.676], [5.286, 2.796, 15.913], [4.153, 5.462, 24.247], [7.655, 1.474, 22.662], [5.94, 9.019, 19.175], [0.654, 5.462, 24.244], [9.404, 6.749, 24.619], [0.437, 6.342, 20.49], [4.154, 3.997, 22.858], [2.377, 7.47, 20.979], [9.404, 8.128, 23.151], [3.637, 10.081, 20.237], [4.157, 9.249, 22.855], [9.404, 1.498, 24.615], [1.034, 2.033, 18.561], [2.405, 8.129, 23.149], [0.446, 1.533, 20.541], [0.654, 0.213, 24.243], [1.115, 4.914, 19.28], [4.42, 6.405, 20.607], [7.382, 7.367, 16.063], [5.903, 9.556, 24.681], [4.206, 7.718, 19.036], [9.404, 4.309, 24.674], [2.393, 2.414, 20.856], [4.328, 1.393, 20.535], [4.089, 2.05, 18.596], [2.451, 8.785, 19.406], [5.905, 1.497, 24.614], [7.654, 3.997, 22.857], [5.901, 6.748, 24.622], [4.447, 2.745, 10.141], [1.044, 0.578, 17.443], [7.345, 3.214, 14.535], [8.151, 4.927, 16.77], [3.966, 0.356, 15.276], [0.245, 5.602, 16.743], [3.291, 6.949, 16.485], [6.116, 0.244, 20.222], [8.748, 9.557, 15.128], [0.131, 7.588, 15.216], [2.539, 8.567, 14.463], [1.163, 1.219, 15.979], [2.902, 2.713, 14.468], [4.407, 7.163, 12.929], [7.02, 6.139, 17.075], [6.989, 6.833, 18.729], [9.382, 2.726, 20.983], [8.9, 1.398, 13.567], [7.098, 1.925, 18.322]]}, "structure_after_r2SCAN": {"cell_angstrom": [10.5, 10.5, 30.0], "elements": "Si Si O O O Si O Si Si O O Si O O Si O O O O O O Si O O Si Si Si Si O O O Si O O O O Si O Si O O O O O Si O O O Si O O Si O Si O O Si O O O Si O Si O O O O O Si O Si O Hf O Hf O O O O O O O O O Hf Hf Hf Hf O O O O O O O Hf Hf Hf O O O O O Hf Hf O O O O Hf O Hf O O O Hf O Hf Hf O Hf O O Hf O O O O Hf Hf Hf O Hf O O O O O Hf O Hf O O O Ba V Ba O O Ba O O Ba O O O Ba Ba V O O O O", "tags": "1101001110111000010010110100001001100010000000110111110001011111001110111111111111212121212221121122212222212222121221221212122121211121211112221111111111111111111", "positions_angstrom": [[9.085, 5.868, 11.35], [5.719, 7.518, 9.704], [6.332, 1.3, 5.319], [0.898, 4.053, 14.337], [5.314, 8.679, 8.527], [4.929, 1.329, 6.173], [4.975, 10.009, 12.693], [7.808, 3.395, 10.629], [5.34, 9.884, 14.292], [9.841, 3.925, 7.046], [7.815, 4.859, 11.42], [0.949, 9.598, 11.643], [2.072, 5.105, 9.809], [1.359, 10.039, 5.566], [8.41, 9.022, 7.513], [3.289, 8.158, 5.746], [5.456, 6.79, 6.543], [10.061, 5.327, 10.141], [3.045, 9.826, 7.759], [9.927, 9.384, 7.084], [4.419, 6.426, 10.108], [8.284, 3.799, 7.508], [3.309, 1.376, 12.103], [1.083, 3.872, 11.715], [10.483, 0.13, 6.211], [1.32, 7.609, 13.876], [7.74, 1.018, 6.094], [6.879, 6.454, 7.237], [4.402, 2.863, 6.253], [0.426, 1.409, 7.081], [0.142, 9.015, 10.347], [3.821, 6.833, 6.525], [3.861, 0.31, 5.483], [5.618, 4.942, 16.304], [4.131, 4.396, 14.215], [8.003, 7.577, 6.908], [0.567, 2.962, 7.473], [3.082, 6.84, 8.004], [0.733, 4.223, 10.169], [7.867, 2.301, 7.08], [8.279, 9.181, 9.106], [9.19, 0.723, 5.34], [6.716, 6.516, 8.856], [3.444, 5.372, 5.899], [4.472, 10.071, 8.532], [1.948, 3.514, 6.898], [9.019, 2.368, 11.082], [4.323, 0.113, 10.061], [2.856, 9.693, 6.129], [0.446, 0.633, 11.85], [6.422, 2.751, 11.011], [3.332, 5.783, 9.138], [6.086, 8.036, 11.11], [9.337, 1.039, 12.043], [8.104, 3.951, 9.1], [0.556, 2.949, 9.091], [3.469, 4.04, 6.848], [6.614, 0.137, 14.93], [7.447, 10.14, 6.875], [0.494, 8.685, 12.912], [4.064, 4.793, 15.778], [2.557, 9.41, 11.477], [0.783, 4.892, 13.02], [9.813, 5.575, 12.761], [3.98, 4.497, 8.354], [5.157, 0.792, 7.707], [1.739, 6.25, 12.959], [8.581, 10.144, 11.5], [3.812, -0.055, 11.653], [7.414, 4.981, 6.812], [9.01, 8.918, 10.53], [8.747, 7.421, 11.123], [7.626, 5.599, 20.326], [10.067, 9.47, 17.297], [7.604, 0.961, 20.028], [3.679, 3.962, 19.69], [1.023, 9.413, 19.607], [0.587, 6.926, 18.704], [9.2, -0.386, 20.147], [3.056, 3.842, 16.716], [6.068, 4.528, 20.552], [5.433, 8.284, 14.606], [2.427, 8.73, 24.39], [5.998, 7.139, 20.725], [2.425, 2.046, 22.864], [3.831, 8.285, 15.969], [5.924, 7.295, 22.87], [9.6, 8.459, 19.162], [4.175, 5.892, 22.384], [5.923, 1.857, 20.77], [9.426, 8.726, 24.394], [7.675, 8.414, 22.577], [2.424, 0.67, 24.336], [9.373, 7.118, 20.703], [5.189, 9.138, 17.298], [4.177, -0.619, 23.961], [5.554, 0.794, 16.929], [2.649, 2.924, 18.502], [2.426, 5.921, 24.339], [0.675, 8.414, 22.574], [0.678, 5.893, 22.383], [7.809, 8.504, 18.438], [0.675, 3.164, 22.571], [5.925, 2.047, 22.864], [7.676, -0.62, 23.962], [2.423, 3.479, 24.391], [7.674, 5.894, 22.383], [2.322, 8.971, 17.245], [4.174, 0.643, 22.38], [7.676, 4.63, 23.963], [0.678, 0.642, 22.378], [9.426, 2.046, 22.864], [9.265, 4.592, 20.098], [5.927, 3.475, 24.393], [5.213, 2.285, 15.839], [4.175, 4.63, 23.965], [7.677, 0.642, 22.38], [5.928, 8.304, 18.988], [0.676, 4.63, 23.962], [9.426, 5.917, 24.337], [0.462, 5.541, 20.216], [4.176, 3.164, 22.576], [2.406, 6.686, 20.707], [9.426, 7.296, 22.868], [3.756, 9.274, 19.905], [4.179, 8.416, 22.573], [9.426, 0.666, 24.333], [1.111, 1.251, 18.244], [2.427, 7.297, 22.867], [0.493, 0.777, 20.269], [0.676, -0.619, 23.96], [1.139, 4.148, 18.957], [4.438, 5.614, 20.319], [7.697, 6.816, 15.817], [5.925, 8.724, 24.398], [4.205, 6.917, 18.709], [9.426, 3.477, 24.391], [2.415, 1.629, 20.594], [4.357, 0.634, 20.265], [4.09, 1.31, 18.343], [2.479, 8.012, 19.16], [5.927, 0.664, 24.331], [7.676, 3.164, 22.574], [5.923, 5.916, 24.339], [4.163, 2.84, 10.419], [1.05, -0.227, 17.19], [7.108, 2.878, 14.368], [8.296, 4.319, 16.502], [4.098, -0.152, 15.265], [0.322, 5.211, 16.535], [3.484, 6.32, 15.938], [6.152, -0.512, 20.046], [8.851, 9.15, 14.914], [0.35, 7.3, 15.082], [2.738, 8.28, 14.215], [1.06, 0.321, 15.67], [2.705, 2.105, 14.482], [4.541, 6.684, 12.86], [7.198, 5.561, 16.753], [7.06, 6.113, 18.425], [9.427, 1.955, 20.702], [8.946, 1.262, 13.549], [7.15, 1.188, 18.104]]}, "run_times": ["melt and quench of 2 cells with the learned potential PET-MAD, 64 runs (163 atoms): 2,195 to 5,053 s each on 4 vCPUs (AMD EPYC, Intel Xeon).", "r²SCAN relaxation, 128 runs (163 atoms): 127 to 901 s each on 16 vCPUs (AMD EPYC, Intel Xeon).", "HSE06 single point, 4 runs (163 atoms): 440 to 866 s each on 16 vCPUs (AMD EPYC, Intel Xeon)."]}